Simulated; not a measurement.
{"formula": "UPd5Al2", "space_group": "I4/mmm", "property": "orbital make-up of the electronic states", "method": {"name": "r²SCAN, with Löwdin's projections of the states", "program": "our DFT code", "known_error": "In our tests on 61 crystals, our DFT code and VASP agreed within 0.05 eV on a centre and 1 point on a share nine times in ten, but another choice of orbitals often changes a share by 10 to 60% of itself, and typically moves a centre by 0.1 eV, or by 0.3 for an early metal's d and 0.7 for a metal's p."}, "notes": ["Our DFT code projects the states on free atoms' orbitals, made orthogonal by Löwdin's method, and our own script averages over energy, so counts and shares are approximate.", "A shell's centre is the mean energy of the middle 80% of its filled states, over all its element's atoms, and its marks are the means around their 10% and 90% points. Its count includes its share of the bonds, so a formally empty shell has one too.", "Energies are from the Fermi level, and states are counted down to −12 eV, or −17 for U 6d and Al 3p. A shell may have gaps between its marks, so its centre is a mean and needn't be a level. Weight in a distant band can pull a mark far out, and the centre too.", "In reality the 5f states of U are much changed by spin–orbit coupling and by correlation, which are left out, so their figures are only a rough guide.", "Densities of states are of both spins, and are converged to about 5%, except beside narrow peaks and in dips. Those at the Fermi level are averaged over about 0.1 eV, so beside a steep edge they take in its tail.", "The rest of the states lies in shells that aren't named, such as most elements' outer s, or in no orbital, as between the atoms. Most metals' empty p shells aren't projected on, so their neighbours' counts and shares take in part of that weight.", "The d shell of U is wide enough to take in part of the neighbours' states, so its weight in the filled states and at the Fermi level can be too high.", "The remaining notes are on the crystal's structure and ground state.", "A partly filled 5f shell has several states in r²SCAN, and a calculation can end in one that is up to 0.1 eV per atom above the lowest, with another gap and another ranking of the magnetic orders. In our tests, r²SCAN's volumes for metals with moments on uranium ran from 4% too small to 7% too large.", "DFT can miss strong correlation in the 5f bands of uranium, so the real states at the Fermi level may be quite different.", "r²SCAN can give a metal moments that are too large, or that the real one lacks, and can choose the wrong order."], "caution": "The crystal's structure or ground state is in some doubt; see the notes after the results.", "values": {"filled_shells": {"U 6d": {"electrons_per_atom": 2.5, "centre_eV": -3.3, "lower_mark_eV": -5.3, "upper_mark_eV": -0.7}, "U 5f": {"electrons_per_atom": 3.0, "centre_eV": -0.61, "lower_mark_eV": -3.3, "upper_mark_eV": -0.1}, "Pd 4d": {"electrons_per_atom": 9.3, "centre_eV": -3.67, "lower_mark_eV": -5.2, "upper_mark_eV": -2.1}, "Al 3p": {"electrons_per_atom": 2.2, "centre_eV": -4.17, "lower_mark_eV": -7.6, "upper_mark_eV": -0.7}}, "states_at_the_fermi_level_per_eV_per_atom": 0.62, "mean_states_per_eV_per_atom_in_ranges_from_the_fermi_level": {"−1.5 to 0 eV": 0.53, "−0.3 to 0 eV": 1.12, "0 to 0.3 eV": 0.4, "0 to 1.5 eV": 0.49}, "shares_at_the_fermi_level_percent": {"U 5f": 59, "Pd 4d": 19, "Al 3p": 10, "U 6d": 5, "the rest": 7}, "states_at_the_fermi_level_per_eV_per_atom_of_its_element": {"U 6d": 0.25, "U 5f": 2.92, "Pd 4d": 0.19, "Al 3p": 0.25}}, "structure": {"cell": {"a": 4.159, "c": 14.902}, "sites": [["U", "2a", 0, 0, 0], ["Pd", "2b", 0, 0, 0.5], ["Pd", "8g", 0, 0.5, 0.1457], ["Al", "4e", 0, 0, 0.2537]], "relaxed_in": "r²SCAN", "starting_structure": "a calculated one from the Materials Project"}, "ground_state": {"method": "r²SCAN", "program": "our DFT code", "energy_above_hull_meV_per_atom": 2, "magnetic_order": "ferromagnetic", "kind_of_order_is_decided_in_this_method": false}, "notes_on_the_results": {"notes": ["Within 1.5 eV of the Fermi level the density of states, per eV and atom and averaged over about 0.1 eV, is highest (1.31) at −0.20 eV. It stays above half of that from −0.38 to −0.03 eV. Within 1.5 eV of the Fermi level it is lowest (0.21) at +0.55 eV.", "The remaining notes are on the crystal's structure and ground state.", "The ground state's moments on uranium are the spins alone, without the orbital moments that spin–orbit coupling brings. The real moments on uranium, and their order, may be quite different, and in many such metals they vanish.", "The magnetic order is undecided, since the lowest states are too close to rank with confidence."]}, "run_times": {"this_property": ["Our DFT code, r²SCAN single point with density of states (8 atoms, 9×9×9 k-mesh, 16×16×16 k-mesh for the density of states, spin-polarised): 46 s on 16 vCPUs (AMD EPYC)."]}}